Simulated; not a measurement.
{"formula": "Np3CmO8", "space_group": "P-1", "property": "relaxed structure and formation energy", "method": {"name": "r²SCAN+U (U = 1 eV on Np)", "program": "dft", "known_error": "On 18 oxides and halides of Np and Pu in our tests, each left out of the fit of its elements' energies, it missed measured formation enthalpies by 0.04 eV per atom on average, but, partly against estimated enthalpies, it put some halides 0.05 to 0.27 too low."}, "notes": ["DFT took every step of the relaxation. No distortion of lower symmetry was looked for, except any that an order of spins or orbitals brings, so the crystal may be unstable against one.", "The values with spin–orbit coupling rest on a further run, with no atom moved and the spins started along c. All the others leave it out.", "The hull is built from a list of measured and predicted phases of these elements, in the same method. Most of those were relaxed by a learned potential and then loosely by DFT, which in a few left the potential's cell as it was.", "The energies of the metals with a U, and of O₂, F₂ and Cl₂, each have a shift that is fitted to measured formation enthalpies.", "The density takes Cm's mass number as 247.", "A label such as Np1 counts that element's sites, in the structure's order.", "Nearly all the compounds of Cm from which the hull is built are copies of like elements' compounds, so a missing competing phase is likelier than usual.", "The moments on neptunium are the spins alone, without the orbital moment, which opposes the spin and is usually as large or larger. The real moments on neptunium, and their order, may be quite different, or they may vanish.", "Its two gaps alone don't show whether spin–orbit coupling has inverted the bands.", "The formation energy isn't corrected for spin–orbit coupling.", "In our tests on NpO₂ and PuO₂, the gap in r²SCAN+U was 0.9 to 1.4 eV too narrow (against the measured gaps in McCleskey et al., J. Appl. Phys. 113, 013515, 2013).", "With spin–orbit coupling a gap in r²SCAN+U is usually too narrow, unless the bands are inverted, so it needn't be nearer the real one than the gap without.", "r²SCAN+U can choose the wrong magnetic order, or give one to a crystal that really has none.", "With a U, an order of the f orbitals can distort a crystal far more than it really does."], "caution": "Some of these results are doubtful; see the notes after them.", "values": {"formation_energy_eV_per_atom": -3.561, "energy_above_hull_meV_per_atom": 15, "band_gap_eV": 0.51, "gap_is_direct": false, "least_direct_gap_eV": 0.57, "density_g_per_cm3": 11.21, "volume_Å3_per_atom": 13.41, "magnetic_order": "ferromagnetic", "kind_of_order_is_decided_in_this_method": true, "net_moment_μB_per_formula_unit": 15.0, "band_gap_with_spin_orbit_eV": 0.15, "dimensions_of_bonding": 3, "is_polar": false, "nearest_neighbours_Å": {"Np–O": 2.11, "Cm–O": 2.39}, "neighbours": {"Np1, Np2 and Np3": "8 O at 2.20 to 2.45 Å [NpO₈ cube]", "Np4": "8 O at 2.11 to 2.40 Å [NpO₈ cube]", "Cm1 and Cm2": "8 O at 2.39 to 2.49 Å [CmO₈ cube]", "O1 and O8": "1 Np at 2.11 to 2.20 Å and 3 Cm at 2.39 to 2.48 Å", "O2, O3, O5 and O6": "4 Np at 2.23 to 2.45 Å", "O4 and O7": "3 Np at 2.20 to 2.39 Å and 1 Cm at 2.47 to 2.49 Å"}, "shortest_distances_of_other_pairs_Å": {"Np–Cm": 3.76, "Np–Np": 3.77, "Cm–Cm": 3.86}, "lowest_mixture_of_other_formulas": [{"formula": "NpO2", "space_group": "Fm-3m", "share_of_atoms": 0.5, "formation_energy_eV_per_atom": -3.662, "structure_is_from": "the Materials Project"}, {"formula": "NpCmO4", "space_group": "R-3m", "share_of_atoms": 0.5, "formation_energy_eV_per_atom": -3.49, "structure_is_by_analogy": true}], "energy_above_that_mixture_meV_per_atom": 15}, "structure": {"cell": {"a": 3.864, "b": 6.771, "c": 12.53, "alpha": 100.96, "beta": 90.44, "gamma": 90.95}, "sites": [["Np", "1a", 0, 0, 0], ["Np", "1e", 0.5, 0.5, 0], ["Np", "2i", 0.0011, 0.2486, 0.7497], ["Np", "2i", 0.4949, 0.7508, 0.7506], ["Cm", "1f", 0.5, 0, 0.5], ["Cm", "1g", 0, 0.5, 0.5], ["O", "2i", 0.002, 0.8033, 0.4291], ["O", "2i", 0.0077, 0.3074, 0.943], ["O", "2i", 0.0158, 0.0671, 0.1872], ["O", "2i", 0.0173, 0.5742, 0.7021], ["O", "2i", 0.4866, 0.8158, 0.9319], ["O", "2i", 0.4878, 0.5573, 0.1843], ["O", "2i", 0.4888, 0.0614, 0.7007], ["O", "2i", 0.4887, 0.3095, 0.4212]], "relaxed_in": "r²SCAN+U (U = 1 eV on Np)", "before_relaxation": {"source": "a guess, made by putting other elements into another crystal's structure, with its cell estimated from like compounds, by learned potentials and a fit to DFT's volumes", "space_group": "R-3m", "cell": {"a": 3.819, "c": 37.349}, "sites": [["Np", "3a", 0, 0, 0], ["Np", "6c", 0, 0, 0.2502], ["Cm", "3b", 0, 0, 0.5], ["O", "6c", 0, 0, 0.0621], ["O", "6c", 0, 0, 0.188], ["O", "6c", 0, 0, 0.3129], ["O", "6c", 0, 0, 0.4365]]}}, "notes_on_the_results": {"notes": ["The crystal's relaxation began in space group R-3m with 12 atoms in the primitive cell, and didn't keep that symmetry.", "Through their 8 O, Np1 and Np2 each share edges with 12 Np. Through their 8 O, Np3 and Np4 each share edges with 9 Np and 3 Cm. Through its 8 O, each Cm shares edges with 6 Np and 6 Cm.", "The formation energy is relative to Np's fitted energy, antiferromagnetic distorted double hcp Cm and O₂'s fitted energy.", "Another structure of this formula, one built by analogy in space group Cmmm, lies 2 meV per atom above the crystal, which counts as a tie, and has nearly the same volume.", "Neptunium and curium have no stable isotopes, so this crystal is radioactive.", "Occupations of the f shells' natural orbitals, out of 1 for each spin, with U = 1 eV on Np: Np1, majority 0.99 × 2, 0.97, 0.15, 0.11, 0.08, 0.06 and minority 0.13, 0.06 × 2, 0.05, 0.03 × 3; Np2, majority 0.99 × 2, 0.98, 0.17, 0.11, 0.08, 0.05 and minority 0.13, 0.07, 0.05 × 2, 0.03 × 3; Np3, majority 0.99 × 2, 0.98, 0.15, 0.10, 0.09, 0.06 and minority 0.13, 0.07, 0.06, 0.05, 0.03 × 3; Np4, majority 0.99 × 2, 0.34, 0.26, 0.15, 0.12, 0.10 and minority 0.20, 0.12, 0.10, 0.09, 0.07, 0.05, 0.04. These 5f orbitals are found without spin–orbit coupling, which would mix them, so the real states are combinations of them.", "The electrons with a U may settle in several states, and this is the lowest that a search found in this cell. The orbitals with a U have less symmetry than the starting structure, and the atoms were free to follow.", "The band gap is indirect, from Γ to the zone-boundary point k = (0.5, −0.5, 0.5). Both edges of the gap belong to the majority spin. The least direct gap within one spin lies at the zone-boundary point k = (0.5, −0.5, 0.5). Here k is in the reciprocal axes of the conventional cell."]}, "run_times": {"relaxation_and_ground_state": ["r²SCAN+U single point, 9 runs (12 atoms, spin-polarised): from 52 s (128 k-points, light settings) to 8.7 min (60 k-points) on 4 vCPUs (Intel Xeon), summing to 27 min.", "r²SCAN+U single point, 32 runs (spin-polarised): from 38 s (12 atoms, 128 k-points, light settings) to 27 min (24 atoms, 64 k-points, light settings) on 16 vCPUs, summing to 2.8 h.", "r²SCAN+U single point, 2 runs (48 atoms, spin-polarised): 20 min (200 k-points) and 22 min (32 k-points, light settings) on 32 vCPUs (Intel Xeon).", "r²SCAN+U search for the lowest filling of the orbitals, 3 runs (spin-polarised, light settings): from 2.9 min (24 atoms, 8 k-points) to 5.8 min (12 atoms, 16 k-points) on 4 vCPUs, summing to 14 min.", "r²SCAN+U relaxation, with its SCF unconverged, 14 runs (spin-polarised): from 99 s (12 atoms, 256 k-points) to 61 min (24 atoms, 384 k-points) on 16 vCPUs, summing to 4.0 h.", "r²SCAN+U relaxation, with its SCF unconverged, 4 runs (48 atoms, spin-polarised): from 23 min (192 k-points) to 73 min (200 k-points) on 32 vCPUs (Intel Xeon), summing to 2.9 h.", "r²SCAN+U relaxation, 5 runs (12 atoms, spin-polarised): from 4.4 min (800 k-points, 5 steps) to 19 min (280 k-points, 11 steps) on 16 vCPUs, summing to 47 min.", "r²SCAN+U relaxation, 18 runs (spin-polarised): from 24 min (24 atoms, 64 k-points, 10 steps) to 5.1 h (48 atoms, 200 k-points, 9 steps) on 32 vCPUs (Intel Xeon), summing to 32 h.", "r²SCAN+U relaxation, out of memory, 3 runs (48 atoms, 200 k-points, spin-polarised): 7 to 15 s each on 32 vCPUs (Intel Xeon), summing to 31 s.", "r²SCAN+U single point, with its SCF unconverged (48 atoms, 32 k-points, spin-polarised, light settings): 15 min on 16 vCPUs (Intel Xeon).", "r²SCAN+U single point with band energies, 4 runs (24 atoms, spin-polarised): from 2.8 min (40 k-points, bands at 16 k-points) to 34 min (384 k-points, bands at 208 k-points) on 16 vCPUs, summing to 52 min.", "r²SCAN+U+SOC single point with band energies, 2 runs (24 atoms, 40 k-points): 15 min (bands at 16 k-points) and 27 min (with a search for the band edges over many further k-points) on 16 vCPUs.", "Together these used 1292 vCPU-hours."]}}